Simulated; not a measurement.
{"formula": "Sc2CuSi", "space_group": "P2_1/m", "property": "relaxed structure and formation energy", "method": {"name": "r²SCAN", "program": "dft", "known_error": "On alloys and other crystals with few anions or none in our tests, it missed measured formation enthalpies by 0.05 eV per atom and volumes by 1.5% on average. Its competing phases and elements may have used any of our builds. Put on one zero, their energies agreed within 0.13 meV per atom in nine of ten, but about one magnetic run in fifty ended in another state."}, "notes": ["A learned potential took the relaxation's first steps, and DFT finished it. No distortion of lower symmetry was looked for, except any that an order of spins or orbitals brings, so the crystal may be unstable against one.", "The hull is built from a list of measured and predicted phases of these elements, in the same method. Most of those were relaxed by a learned potential and then loosely by DFT, which in a few left the potential's cell as it was.", "In our tests the cohesive energies of 22 transition metals missed by 0.4 eV per atom on average, and a compound carries its elements' errors in proportion.", "The states at the Fermi level are averaged over about 0.1 eV.", "A label such as Sc1 counts that element's sites, in the structure's order.", "The formation energy is relative to hcp Sc (ferromagnetic in r²SCAN, unlike the real metal; the moments lower that metal by about 40 meV per Sc atom), fcc Cu and diamond Si.", "Our list of phases has no other structure of this formula, so none was compared."], "caution": "Some of these results are doubtful; see the notes after them.", "values": {"formation_energy_eV_per_atom": -0.58, "energy_above_hull_meV_per_atom": 36, "cohesive_energy_eV_per_atom": 4.73, "band_gap_eV": 0.0, "states_at_fermi_level_per_eV_per_atom": 0.61, "unenhanced_sommerfeld_coefficient_mJ_per_K2_per_mol_of_atoms": 1.43, "density_g_per_cm3": 4.17, "volume_Å3_per_atom": 18.06, "magnetic_order": "ferromagnetic", "kind_of_order_is_decided_in_this_method": true, "net_moment_μB_per_formula_unit": 0.8, "dimensions_of_bonding": 3, "is_polar": false, "nearest_neighbours_Å": {"Cu–Si": 2.45, "Sc–Cu": 2.74}, "neighbours": {"Sc1": "3 Cu (2 at 2.74 and 1 at 2.87 Å), 4 Si (2 at 2.80, 1 at 2.84 and 1 at 2.87 Å) and 8 Sc at 3.38 to 3.67 Å", "Sc2": "4 Cu (2 at 2.76, 1 at 2.86 and 1 at 2.97 Å), 3 Si (2 at 2.80 and 1 at 2.84 Å) and 8 Sc at 3.38 to 3.67 Å", "Cu": "2 Si at 2.45 Å (108° apart) and 7 Sc at 2.74 to 2.97 Å", "Si": "2 Cu at 2.45 Å (108° apart) and 7 Sc (4 at 2.80, 2 at 2.84 and 1 at 2.87 Å)"}, "shortest_distances_of_other_pairs_Å": {"Cu–Cu": 3.95, "Si–Si": 3.95}, "lowest_mixture_of_other_formulas": [{"formula": "Sc5Si3", "space_group": "P6_3/mcm", "share_of_atoms": 0.571, "formation_energy_eV_per_atom": -0.81, "structure_is_from": "the Materials Project"}, {"formula": "ScCu2", "space_group": "I4/mmm", "share_of_atoms": 0.321, "formation_energy_eV_per_atom": -0.245, "structure_is_from": "the Materials Project"}, {"formula": "ScCuSi", "space_group": "P-62m", "share_of_atoms": 0.107, "formation_energy_eV_per_atom": -0.696, "structure_is_from": "the Materials Project"}], "energy_above_that_mixture_meV_per_atom": 36}, "structure": {"cell": {"a": 5.454, "b": 3.948, "c": 7.108, "beta": 109.27}, "sites": [["Sc", "2e", 0.1992, 0.25, 0.4154], ["Sc", "2e", 0.2104, 0.25, 0.9348], ["Cu", "2e", 0.6328, 0.25, 0.78], ["Si", "2e", 0.6477, 0.25, 0.2897]], "relaxed_in": "r²SCAN", "before_relaxation": {"source": "a calculated one from the Alexandria database", "space_group": "P2_1/m", "cell": {"a": 5.452, "b": 3.98, "c": 7.117, "beta": 109.38}, "sites": [["Sc", "2e", 0.1992, 0.25, 0.418], ["Sc", "2e", 0.211, 0.25, 0.9324], ["Cu", "2e", 0.6402, 0.25, 0.7827], ["Si", "2e", 0.6501, 0.25, 0.2892]]}}, "notes_on_the_results": {"notes": ["The relaxed crystal is itself among the listed phases, one from Alexandria.", "DFT often gives a metal weak moments that the real one lacks, so this one's may not be real."]}, "run_times": {"relaxation_and_ground_state": ["The learned potential PET-MAD, first guess at the structure, which DFT may not use (8 atoms): 16 s on 4 vCPUs (AMD EPYC).", "r²SCAN single point, 9 runs (8 atoms): from 13 s (240 k-points, light settings) to 85 s (240 k-points, spin-polarised, light settings) on 4 vCPUs (AMD EPYC), summing to 4.9 min.", "r²SCAN single point, 23 runs: from 10 s (8 atoms, 630 k-points) to 47 s (16 atoms, 120 k-points, spin-polarised, light settings) on 16 vCPUs (AMD EPYC), summing to 11 min.", "r²SCAN relaxation, 2 runs (8 atoms, 270 k-points, 6 steps): 17 s and 24 s (spin-polarised) on 16 vCPUs (AMD EPYC).", "r²SCAN single point with band energies (8 atoms, 616 k-points, bands at 420 k-points, spin-polarised): 25 s on 16 vCPUs (AMD EPYC).", "Together these used 3.5 vCPU-hours."]}}